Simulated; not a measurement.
{"series": "abstraction by a radical, as the crystal changes (reaction: H(g) + Cl* → HCl(g); face: (001)-2×1; cover of the other sites: Cl; strain: that of growth on Si; at a surface Si atom)", "what_changes": "the crystal", "about": "These values are gathered from the members' own records, and the series may have further members that aren't given here. A pair of members is compared in the methods that have both. The methods disagree on it if two put it in opposite orders, each by more than any stated margin, and it's otherwise too close to tell if one is within that margin. Signs are counted likewise. A percentage is null where the mean size is within the margin. Agreement between methods doesn't show that they're right.", "quantities": [{"quantity": "the barrier from the lowest earlier minimum on the surface to the saddle, in eV", "methods_and_checks": ["Plane-wave PAW DFT on slabs in the DFT code, with no zero-point terms. A learned potential proposed the structures, r²SCAN+rVV10 converged them, and any other method is a single point on those. This sort of step missed our check against measurements. Against 3 measured activation energies for an H atom to take hydrogen from silicon or diamond, with zero-point terms added and the lowest of our mechanisms for each, r²SCAN+rVV10 was off by 0.15 eV on average (131% of their mean size), and too low in each. Most of that error is diamond's, as silicon has almost no barrier. RPBE has no dispersion term, so can put a state that dispersion binds, as it does a large adsorbed molecule, far too high. The methods' agreement is therefore also counted without it. A value “on a cluster” is a hybrid's on the slab, corrected to the named method on a cluster that is cut from it, and so isn't independent of that hybrid's."], "members": [{"member": "Si", "r²SCAN+rVV10": 0.25, "CCSD(T) on a cluster": 0.52, "HSE06-D3(BJ)": 0.36, "rev-vdW-DF2": 0.14, "RPBE": 0.18, "ωB97M-V on a cluster": 0.52}, {"member": "Si₀.₅Ge₀.₅", "r²SCAN+rVV10": 0.23, "CCSD(T) on a cluster": 0.51, "HSE06-D3(BJ)": 0.35, "rev-vdW-DF2": 0.12, "RPBE": 0.2, "ωB97M-V on a cluster": 0.5}, {"member": "Si₀.₇₅Ge₀.₂₅", "r²SCAN+rVV10": 0.25, "CCSD(T) on a cluster": 0.52, "HSE06-D3(BJ)": 0.36, "rev-vdW-DF2": 0.14, "RPBE": 0.17, "ωB97M-V on a cluster": 0.52}], "agreement": {"margin": 0.03, "all methods but CCSD(T) on a cluster and RPBE and ωB97M-V on a cluster": {"on_each_member's_sign": {"agree": 3, "disagree": 0}, "on_each_pair's_order": {"agree": 0, "disagree": 0, "too_close_to_tell": 3}}, "all methods": {"on_each_member's_sign": {"agree": 3, "disagree": 0}, "on_each_pair's_order": {"agree": 0, "disagree": 0, "too_close_to_tell": 3}}, "HSE06-D3(BJ) against r²SCAN+rVV10": {"on_each_member's_sign": {"agree": 3, "disagree": 0}, "on_each_pair's_order": {"agree": 0, "disagree": 0, "too_close_to_tell": 3}, "mean_difference": 0.113, "mean_absolute_difference_as_percent_of_the_mean_size": 46.6, "mean_absolute_difference_in_changes_between_members_as_percent_of_their_mean_size": null}, "rev-vdW-DF2 against r²SCAN+rVV10": {"on_each_member's_sign": {"agree": 3, "disagree": 0}, "on_each_pair's_order": {"agree": 0, "disagree": 0, "too_close_to_tell": 3}, "mean_difference": -0.11, "mean_absolute_difference_as_percent_of_the_mean_size": 45.2, "mean_absolute_difference_in_changes_between_members_as_percent_of_their_mean_size": null}, "CCSD(T) on a cluster against r²SCAN+rVV10": {"on_each_member's_sign": {"agree": 3, "disagree": 0}, "on_each_pair's_order": {"agree": 0, "disagree": 0, "too_close_to_tell": 3}, "mean_difference": 0.273, "mean_absolute_difference_as_percent_of_the_mean_size": 112.3, "mean_absolute_difference_in_changes_between_members_as_percent_of_their_mean_size": null}, "RPBE against r²SCAN+rVV10": {"on_each_member's_sign": {"agree": 3, "disagree": 0}, "on_each_pair's_order": {"agree": 0, "disagree": 0, "too_close_to_tell": 3}, "mean_difference": -0.06, "mean_absolute_difference_as_percent_of_the_mean_size": 24.7, "mean_absolute_difference_in_changes_between_members_as_percent_of_their_mean_size": null}, "ωB97M-V on a cluster against r²SCAN+rVV10": {"on_each_member's_sign": {"agree": 3, "disagree": 0}, "on_each_pair's_order": {"agree": 0, "disagree": 0, "too_close_to_tell": 3}, "mean_difference": 0.27, "mean_absolute_difference_as_percent_of_the_mean_size": 111.0, "mean_absolute_difference_in_changes_between_members_as_percent_of_their_mean_size": null}}}, {"quantity": "the largest rise on the whole way from the reactants to the products, any desorption included, in eV", "methods_and_checks": ["Plane-wave PAW DFT on slabs in the DFT code, with no zero-point terms. A learned potential proposed the structures, r²SCAN+rVV10 converged them, and any other method is a single point on those. This sort of step missed our check against measurements. Against 3 measured activation energies for an H atom to take hydrogen from silicon or diamond, with zero-point terms added and the lowest of our mechanisms for each, r²SCAN+rVV10 was off by 0.15 eV on average (131% of their mean size), and too low in each. Most of that error is diamond's, as silicon has almost no barrier. RPBE has no dispersion term, so can put a state that dispersion binds, as it does a large adsorbed molecule, far too high. The methods' agreement is therefore also counted without it. A value “on a cluster” is a hybrid's on the slab, corrected to the named method on a cluster that is cut from it, and so isn't independent of that hybrid's."], "members": [{"member": "Si", "r²SCAN+rVV10": 0.25, "CCSD(T) on a cluster": 0.52, "HSE06-D3(BJ)": 0.36, "rev-vdW-DF2": 0.19, "RPBE": 0.26, "ωB97M-V on a cluster": 0.53}, {"member": "Si₀.₅Ge₀.₅", "r²SCAN+rVV10": 0.26, "CCSD(T) on a cluster": 0.51, "HSE06-D3(BJ)": 0.35, "rev-vdW-DF2": 0.28, "RPBE": 0.25, "ωB97M-V on a cluster": 0.53}, {"member": "Si₀.₇₅Ge₀.₂₅", "r²SCAN+rVV10": 0.26, "CCSD(T) on a cluster": 0.52, "HSE06-D3(BJ)": 0.36, "rev-vdW-DF2": 0.28, "RPBE": 0.26, "ωB97M-V on a cluster": 0.53}], "agreement": {"margin": 0.03, "all methods but CCSD(T) on a cluster and RPBE and ωB97M-V on a cluster": {"on_each_member's_sign": {"agree": 3, "disagree": 0}, "on_each_pair's_order": {"agree": 0, "disagree": 0, "too_close_to_tell": 3}}, "all methods": {"on_each_member's_sign": {"agree": 3, "disagree": 0}, "on_each_pair's_order": {"agree": 0, "disagree": 0, "too_close_to_tell": 3}}, "HSE06-D3(BJ) against r²SCAN+rVV10": {"on_each_member's_sign": {"agree": 3, "disagree": 0}, "on_each_pair's_order": {"agree": 0, "disagree": 0, "too_close_to_tell": 3}, "mean_difference": 0.1, "mean_absolute_difference_as_percent_of_the_mean_size": 39.0, "mean_absolute_difference_in_changes_between_members_as_percent_of_their_mean_size": null}, "rev-vdW-DF2 against r²SCAN+rVV10": {"on_each_member's_sign": {"agree": 3, "disagree": 0}, "on_each_pair's_order": {"agree": 0, "disagree": 0, "too_close_to_tell": 3}, "mean_difference": -0.00667, "mean_absolute_difference_as_percent_of_the_mean_size": 13.0, "mean_absolute_difference_in_changes_between_members_as_percent_of_their_mean_size": null}, "CCSD(T) on a cluster against r²SCAN+rVV10": {"on_each_member's_sign": {"agree": 3, "disagree": 0}, "on_each_pair's_order": {"agree": 0, "disagree": 0, "too_close_to_tell": 3}, "mean_difference": 0.26, "mean_absolute_difference_as_percent_of_the_mean_size": 101.3, "mean_absolute_difference_in_changes_between_members_as_percent_of_their_mean_size": null}, "RPBE against r²SCAN+rVV10": {"on_each_member's_sign": {"agree": 3, "disagree": 0}, "on_each_pair's_order": {"agree": 0, "disagree": 0, "too_close_to_tell": 3}, "mean_difference": 0.0, "mean_absolute_difference_as_percent_of_the_mean_size": 2.6, "mean_absolute_difference_in_changes_between_members_as_percent_of_their_mean_size": null}, "ωB97M-V on a cluster against r²SCAN+rVV10": {"on_each_member's_sign": {"agree": 3, "disagree": 0}, "on_each_pair's_order": {"agree": 0, "disagree": 0, "too_close_to_tell": 3}, "mean_difference": 0.273, "mean_absolute_difference_as_percent_of_the_mean_size": 106.5, "mean_absolute_difference_in_changes_between_members_as_percent_of_their_mean_size": null}}}, {"quantity": "the saddle's energy from the gas, in eV", "methods_and_checks": ["Plane-wave PAW DFT on slabs in the DFT code, with no zero-point terms. A learned potential proposed the structures, r²SCAN+rVV10 converged them, and any other method is a single point on those. This sort of step missed our check against measurements. Against 3 measured activation energies for an H atom to take hydrogen from silicon or diamond, with zero-point terms added and the lowest of our mechanisms for each, r²SCAN+rVV10 was off by 0.15 eV on average (131% of their mean size), and too low in each. Most of that error is diamond's, as silicon has almost no barrier. RPBE has no dispersion term, so can put a state that dispersion binds, as it does a large adsorbed molecule, far too high. The methods' agreement is therefore also counted without it. A value “on a cluster” is a hybrid's on the slab, corrected to the named method on a cluster that is cut from it, and so isn't independent of that hybrid's."], "members": [{"member": "Si", "r²SCAN+rVV10": 0.18, "CCSD(T) on a cluster": 0.5, "HSE06-D3(BJ)": 0.34, "rev-vdW-DF2": 0.07, "RPBE": 0.26, "ωB97M-V on a cluster": 0.53}, {"member": "Si₀.₅Ge₀.₅", "r²SCAN+rVV10": 0.18, "CCSD(T) on a cluster": 0.5, "HSE06-D3(BJ)": 0.34, "rev-vdW-DF2": 0.08, "RPBE": 0.25, "ωB97M-V on a cluster": 0.53}, {"member": "Si₀.₇₅Ge₀.₂₅", "r²SCAN+rVV10": 0.18, "CCSD(T) on a cluster": 0.51, "HSE06-D3(BJ)": 0.34, "rev-vdW-DF2": 0.07, "RPBE": 0.26, "ωB97M-V on a cluster": 0.53}], "agreement": {"margin": 0.03, "all methods but CCSD(T) on a cluster and RPBE and ωB97M-V on a cluster": {"on_each_member's_sign": {"agree": 3, "disagree": 0}, "on_each_pair's_order": {"agree": 0, "disagree": 0, "too_close_to_tell": 3}}, "all methods": {"on_each_member's_sign": {"agree": 3, "disagree": 0}, "on_each_pair's_order": {"agree": 0, "disagree": 0, "too_close_to_tell": 3}}, "HSE06-D3(BJ) against r²SCAN+rVV10": {"on_each_member's_sign": {"agree": 3, "disagree": 0}, "on_each_pair's_order": {"agree": 0, "disagree": 0, "too_close_to_tell": 3}, "mean_difference": 0.16, "mean_absolute_difference_as_percent_of_the_mean_size": 88.9, "mean_absolute_difference_in_changes_between_members_as_percent_of_their_mean_size": null}, "rev-vdW-DF2 against r²SCAN+rVV10": {"on_each_member's_sign": {"agree": 3, "disagree": 0}, "on_each_pair's_order": {"agree": 0, "disagree": 0, "too_close_to_tell": 3}, "mean_difference": -0.107, "mean_absolute_difference_as_percent_of_the_mean_size": 59.3, "mean_absolute_difference_in_changes_between_members_as_percent_of_their_mean_size": null}, "CCSD(T) on a cluster against r²SCAN+rVV10": {"on_each_member's_sign": {"agree": 3, "disagree": 0}, "on_each_pair's_order": {"agree": 0, "disagree": 0, "too_close_to_tell": 3}, "mean_difference": 0.323, "mean_absolute_difference_as_percent_of_the_mean_size": 179.6, "mean_absolute_difference_in_changes_between_members_as_percent_of_their_mean_size": null}, "RPBE against r²SCAN+rVV10": {"on_each_member's_sign": {"agree": 3, "disagree": 0}, "on_each_pair's_order": {"agree": 0, "disagree": 0, "too_close_to_tell": 3}, "mean_difference": 0.0767, "mean_absolute_difference_as_percent_of_the_mean_size": 42.6, "mean_absolute_difference_in_changes_between_members_as_percent_of_their_mean_size": null}, "ωB97M-V on a cluster against r²SCAN+rVV10": {"on_each_member's_sign": {"agree": 3, "disagree": 0}, "on_each_pair's_order": {"agree": 0, "disagree": 0, "too_close_to_tell": 3}, "mean_difference": 0.35, "mean_absolute_difference_as_percent_of_the_mean_size": 194.4, "mean_absolute_difference_in_changes_between_members_as_percent_of_their_mean_size": null}}}, {"quantity": "the adsorption energy, in eV", "methods_and_checks": ["Plane-wave PAW DFT on slabs in the DFT code, with no zero-point terms. A learned potential proposed the structures, r²SCAN+rVV10 converged them, and any other method is a single point on those. This sort of step missed our check against measurements. Against 3 measured activation energies for an H atom to take hydrogen from silicon or diamond, with zero-point terms added and the lowest of our mechanisms for each, r²SCAN+rVV10 was off by 0.15 eV on average (131% of their mean size), and too low in each. Most of that error is diamond's, as silicon has almost no barrier. RPBE has no dispersion term, so can put a state that dispersion binds, as it does a large adsorbed molecule, far too high. The methods' agreement is therefore also counted without it. A value “on a cluster” is a hybrid's on the slab, corrected to the named method on a cluster that is cut from it, and so isn't independent of that hybrid's."], "members": [{"member": "Si", "r²SCAN+rVV10": -0.07, "CCSD(T) on a cluster": -0.01, "HSE06-D3(BJ)": -0.02, "rev-vdW-DF2": -0.07, "RPBE": 0.08, "ωB97M-V on a cluster": 0.01}, {"member": "Si₀.₅Ge₀.₅", "r²SCAN+rVV10": -0.04, "CCSD(T) on a cluster": 0.0, "HSE06-D3(BJ)": -0.01, "rev-vdW-DF2": -0.05, "RPBE": 0.06, "ωB97M-V on a cluster": 0.03}, {"member": "Si₀.₇₅Ge₀.₂₅", "r²SCAN+rVV10": -0.07, "CCSD(T) on a cluster": -0.02, "HSE06-D3(BJ)": -0.02, "rev-vdW-DF2": -0.07, "RPBE": 0.08, "ωB97M-V on a cluster": 0.01}], "agreement": {"margin": 0.03, "all methods but CCSD(T) on a cluster and RPBE and ωB97M-V on a cluster": {"on_each_member's_sign": {"agree": 0, "disagree": 0, "too_close_to_tell": 3}, "on_each_pair's_order": {"agree": 0, "disagree": 0, "too_close_to_tell": 3}}, "all methods": {"on_each_member's_sign": {"agree": 0, "disagree": 3}, "on_each_pair's_order": {"agree": 0, "disagree": 0, "too_close_to_tell": 3}}, "HSE06-D3(BJ) against r²SCAN+rVV10": {"on_each_member's_sign": {"agree": 0, "disagree": 0, "too_close_to_tell": 3}, "on_each_pair's_order": {"agree": 0, "disagree": 0, "too_close_to_tell": 3}, "mean_difference": 0.0433, "mean_absolute_difference_as_percent_of_the_mean_size": 72.2, "mean_absolute_difference_in_changes_between_members_as_percent_of_their_mean_size": null}, "rev-vdW-DF2 against r²SCAN+rVV10": {"on_each_member's_sign": {"agree": 3, "disagree": 0}, "on_each_pair's_order": {"agree": 0, "disagree": 0, "too_close_to_tell": 3}, "mean_difference": -0.00333, "mean_absolute_difference_as_percent_of_the_mean_size": 5.6, "mean_absolute_difference_in_changes_between_members_as_percent_of_their_mean_size": null}, "CCSD(T) on a cluster against r²SCAN+rVV10": {"on_each_member's_sign": {"agree": 0, "disagree": 0, "too_close_to_tell": 3}, "on_each_pair's_order": {"agree": 0, "disagree": 0, "too_close_to_tell": 3}, "mean_difference": 0.05, "mean_absolute_difference_as_percent_of_the_mean_size": 83.3, "mean_absolute_difference_in_changes_between_members_as_percent_of_their_mean_size": null}, "RPBE against r²SCAN+rVV10": {"on_each_member's_sign": {"agree": 0, "disagree": 3}, "on_each_pair's_order": {"agree": 0, "disagree": 0, "too_close_to_tell": 3}, "mean_difference": 0.133, "mean_absolute_difference_as_percent_of_the_mean_size": 222.2, "mean_absolute_difference_in_changes_between_members_as_percent_of_their_mean_size": null}, "ωB97M-V on a cluster against r²SCAN+rVV10": {"on_each_member's_sign": {"agree": 0, "disagree": 0, "too_close_to_tell": 3}, "on_each_pair's_order": {"agree": 0, "disagree": 0, "too_close_to_tell": 3}, "mean_difference": 0.0767, "mean_absolute_difference_as_percent_of_the_mean_size": 127.8, "mean_absolute_difference_in_changes_between_members_as_percent_of_their_mean_size": null}}}, {"quantity": "the reaction energy, in eV", "methods_and_checks": ["Plane-wave PAW DFT on slabs in the DFT code, with no zero-point terms. A learned potential proposed the structures, r²SCAN+rVV10 converged them, and any other method is a single point on those. This sort of step missed our check against measurements. Against 3 measured activation energies for an H atom to take hydrogen from silicon or diamond, with zero-point terms added and the lowest of our mechanisms for each, r²SCAN+rVV10 was off by 0.15 eV on average (131% of their mean size), and too low in each. Most of that error is diamond's, as silicon has almost no barrier. RPBE has no dispersion term, so can put a state that dispersion binds, as it does a large adsorbed molecule, far too high. The methods' agreement is therefore also counted without it. A value “on a cluster” is a hybrid's on the slab, corrected to the named method on a cluster that is cut from it, and so isn't independent of that hybrid's."], "members": [{"member": "Si", "r²SCAN+rVV10": -0.37, "CCSD(T) on a cluster": -0.37, "HSE06-D3(BJ)": -0.33, "rev-vdW-DF2": -0.49, "RPBE": -0.72, "ωB97M-V on a cluster": -0.29}, {"member": "Si₀.₅Ge₀.₅", "r²SCAN+rVV10": -0.36, "CCSD(T) on a cluster": -0.36, "HSE06-D3(BJ)": -0.31, "rev-vdW-DF2": -0.5, "RPBE": -0.72, "ωB97M-V on a cluster": -0.27}, {"member": "Si₀.₇₅Ge₀.₂₅", "r²SCAN+rVV10": -0.37, "CCSD(T) on a cluster": -0.36, "HSE06-D3(BJ)": -0.32, "rev-vdW-DF2": -0.5, "RPBE": -0.72, "ωB97M-V on a cluster": -0.28}], "agreement": {"margin": 0.03, "all methods but CCSD(T) on a cluster and RPBE and ωB97M-V on a cluster": {"on_each_member's_sign": {"agree": 3, "disagree": 0}, "on_each_pair's_order": {"agree": 0, "disagree": 0, "too_close_to_tell": 3}}, "all methods": {"on_each_member's_sign": {"agree": 3, "disagree": 0}, "on_each_pair's_order": {"agree": 0, "disagree": 0, "too_close_to_tell": 3}}, "HSE06-D3(BJ) against r²SCAN+rVV10": {"on_each_member's_sign": {"agree": 3, "disagree": 0}, "on_each_pair's_order": {"agree": 0, "disagree": 0, "too_close_to_tell": 3}, "mean_difference": 0.0467, "mean_absolute_difference_as_percent_of_the_mean_size": 12.7, "mean_absolute_difference_in_changes_between_members_as_percent_of_their_mean_size": null}, "rev-vdW-DF2 against r²SCAN+rVV10": {"on_each_member's_sign": {"agree": 3, "disagree": 0}, "on_each_pair's_order": {"agree": 0, "disagree": 0, "too_close_to_tell": 3}, "mean_difference": -0.13, "mean_absolute_difference_as_percent_of_the_mean_size": 35.5, "mean_absolute_difference_in_changes_between_members_as_percent_of_their_mean_size": null}, "CCSD(T) on a cluster against r²SCAN+rVV10": {"on_each_member's_sign": {"agree": 3, "disagree": 0}, "on_each_pair's_order": {"agree": 0, "disagree": 0, "too_close_to_tell": 3}, "mean_difference": 0.00333, "mean_absolute_difference_as_percent_of_the_mean_size": 0.9, "mean_absolute_difference_in_changes_between_members_as_percent_of_their_mean_size": null}, "RPBE against r²SCAN+rVV10": {"on_each_member's_sign": {"agree": 3, "disagree": 0}, "on_each_pair's_order": {"agree": 0, "disagree": 0, "too_close_to_tell": 3}, "mean_difference": -0.353, "mean_absolute_difference_as_percent_of_the_mean_size": 96.4, "mean_absolute_difference_in_changes_between_members_as_percent_of_their_mean_size": null}, "ωB97M-V on a cluster against r²SCAN+rVV10": {"on_each_member's_sign": {"agree": 3, "disagree": 0}, "on_each_pair's_order": {"agree": 0, "disagree": 0, "too_close_to_tell": 3}, "mean_difference": 0.0867, "mean_absolute_difference_as_percent_of_the_mean_size": 23.6, "mean_absolute_difference_in_changes_between_members_as_percent_of_their_mean_size": null}}}]}